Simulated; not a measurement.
{"formula": "La2Rh4GeSb3", "space_group": "P-4m2", "property": "electric field gradients and quadrupole couplings", "method": {"name": "r²SCAN", "program": "dft", "known_error": "In our tests on 74 crystals, none a known magnet or with a U, 83 quadrupole couplings lay typically 10% from the measured ones, but small ones can be far off, and in four salts with nearly degenerate d orbitals Fe's Mössbauer splittings were mostly 1.6 to 3 times too large."}, "notes": ["The gradients are for atoms at rest. Vzz is the tensor's principal value of largest size. A coupling is the size of eQVzz/h, for the isotope's tabulated quadrupole moment Q (Stone, IAEA, INDC(NDS)-0833, 2021). A site's number counts its element's sites in the structure's order.", "Spin–orbit coupling is left out, which can move the gradients at and beside Sb. In our tests it moved some heavy elements' by next to nothing, and Bi's in Bi₂Se₃ by over half.", "The gradients are those of the magnetic state, whose order, uneven filling of the orbitals or slight distortion can give a site a gradient or an asymmetry that the structure's symmetry forbids. Where it makes a site's atoms differ, the largest is given. An NQR line leaves out the hyperfine field of that order, which would split it.", "The remaining notes are on the crystal's structure and ground state.", "The magnetic orders were compared without spin–orbit coupling, which is strong on Rh, and can change which is lowest."], "caution": "Some of these results are doubtful; see the notes after them.", "values": {"sites": {"La": {"Vzz_1e21_V_per_m2": 1.51, "asymmetry": 0.68, "isotope": "139La", "quadrupole_coupling_size_MHz": 7.54, "highest_NQR_line_MHz": 1.54}, "Rh1": {"Vzz_1e21_V_per_m2": -3.58, "asymmetry": 0.0}, "Rh2": {"Vzz_1e21_V_per_m2": -3.74, "asymmetry": 0.0}, "Rh3": {"Vzz_1e21_V_per_m2": 2.12, "asymmetry": 0.75}, "Ge": {"Vzz_1e21_V_per_m2": -8.0, "asymmetry": 0.0, "isotope": "73Ge", "quadrupole_coupling_size_MHz": 37.9, "highest_NQR_line_MHz": 6.32}, "Sb1": {"Vzz_1e21_V_per_m2": -12.7, "asymmetry": 0.0, "Vzz_axis": "along c", "isotope": "121Sb", "quadrupole_coupling_size_MHz": 167, "highest_NQR_line_MHz": 50.2}, "Sb2": {"Vzz_1e21_V_per_m2": -2.18, "asymmetry": 0.33, "Vzz_axis": "along c (towards a neighbouring Rh)", "isotope": "121Sb", "quadrupole_coupling_size_MHz": 28.6, "highest_NQR_line_MHz": 8.41}}}, "structure": {"cell": {"a": 4.486, "c": 10.439}, "sites": [["La", "2g", 0, 0.5, 0.2578], ["Rh", "1a", 0, 0, 0], ["Rh", "1b", 0.5, 0.5, 0], ["Rh", "2g", 0, 0.5, 0.6172], ["Ge", "1c", 0.5, 0.5, 0.5], ["Sb", "1d", 0, 0, 0.5], ["Sb", "2g", 0, 0.5, 0.8659]], "relaxed_in": "r²SCAN", "starting_structure": "a calculated one from the Alexandria database"}, "ground_state": {"method": "r²SCAN", "program": "dft", "energy_above_hull_meV_per_atom": 13, "magnetic_order": "ferromagnetic", "kind_of_order_is_decided_in_this_method": false}, "notes_on_the_results": {"notes": ["By Löwdin's projections, Sb1's p orbital along the axis of Vzz holds 1.22 electrons, and the two across it 1.05 each on average; Sb2's p orbital along the axis of Vzz holds 1.14 electrons, and the two across it 1.15 each on average. These counts move charge from anions to cations, so they compare only between sites with like neighbours, and to about 0.03 electron. In our tests an imbalance of under 0.2 electron followed the gradient poorly.", "At La, Rh1, Rh2, Rh3 and Ge, a coarser mesh of k-points may change the gradient by up to a quarter, or by 0.04 × 10²¹ V/m² where it is small.", "The remaining notes are on the crystal's structure and ground state.", "The magnetic order is undecided, since the lowest states are too close to rank with confidence. DFT often gives a metal weak moments that the real one lacks, so this one's may not be real."]}, "run_times": {"this_property": ["r²SCAN single point with electric field gradients, 2 runs (10 atoms, spin-polarised): 54 s (864 k-points) and 1.8 min (1,960 k-points) on 16 vCPUs (AMD EPYC).", "r²SCAN single point (10 atoms, 512 k-points, spin-polarised): 44 s on 16 vCPUs (AMD EPYC).", "Together these used 55 vCPU-minutes."]}}